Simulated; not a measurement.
{"material": "OsGe2", "space_group": "C2/m (12)", "method": "Plane-wave PAW DFT in our DFT code, on a perfect, fully ordered crystal, which may really be disordered, or stable only at another pressure or temperature. The main method, r²SCAN, relaxed it at 0 K within its space group, and searched its primitive cell for a lower electronic or magnetic state. Its Fermi surface is in r²SCAN, PBEsol, LAK (the meta-GGA of Lebeda, Aschebrock and Kümmel), HSE06 and r²SCAN with spin–orbit coupling, all from that structure and any moments, with no further search. Spin–orbit coupling is left out unless it's named. The interpolated bands were cut into sheets at a row of energies, for a thermal mean at 295 K, and Chambers's formula was summed over the electrons' semiclassical orbits on them, without magnetic breakdown. Except in any section on phonons, the scattering isn't calculated. Every state is assumed to have either the same mean free path λ or the same relaxation time, whose size then cancels from the weak-field Hall coefficient. The Hall tensors for assumed scattering in r²SCAN, PBEsol, LAK and r²SCAN with spin–orbit coupling, at 295 K, and any bands' parts of them, come instead from further runs, in which our own code summed the weak-field limit of Chambers's formula over the sheets' triangles, with no orbits. Those sheets were cut at the usual accuracy.", "definitions": "The Hall tensor R is that of E = (R B) × J, and is negative for electrons. Its mean is a third of its trace. The Hall density is 1/|eR|, from that mean, and counts the carriers only for a single round pocket. ρλ is the resistivity times an equal path, and its mean is that of the mean conductivity. The Hall mobility is the size of the mean R over the mean resistivity, so in an anisotropic metal it mixes directions. It's left out where the anisotropy is extreme, or puts it above the mobility for every choice of axes. The ballistic conductance is per area of the named plane. x lies along a, y in the plane of a and b, and z at right angles to both.", "tests": "Our tests, as shares of a Hall tensor's largest component (or of 0.5e-10 m³/C, if that is more), for assumed scattering: in the main method, finer meshes and sheets moved about 4,000 metals' tensors at 0 K by a median 0.3%, about one in 100 by over 10%, and the worst by 56%. Our own sum over the triangles stands in for the orbits where the usual sheets failed, where ρλ differs over tenfold between directions, or where the tensors at 0 and 295 K lie very far apart. In PBEsol, VASP with BoltzTraP2 repeated 131 cells of up to 8 atoms within a median 2.5% for equal paths and 5% for equal times, though a tenth were over about 20% off, and the worst 73%. The finer settings moved the mean transverse magnetoresistance at 100 T nm by a median 0.3% of itself and up to 20%, where it's over 0.001%. HSE06's k-mesh is twice as coarse as the others', and neither it nor the phonons' meshes were tested.", "lab_check": "Our Hall coefficients missed their lab check, which was fixed beforehand for equal paths. In 15 nonmagnetic compounds at room temperature, two of them silicides and none an aluminide, the main method's differed from the measured ones by a median 59%, with one sign wrong, and 5 of 14 elements' signs were wrong too. For equal times the compounds' differed by 57%, with no sign wrong. With the phonons' own scattering they differed by 39%, with no sign wrong, in the 14 that gave a value. Most of the measurements are of films or were read off figures, and three doubtful ones were left out. Other studies of three of our worst misses, which we looked for only afterwards, differ from those used by up to tenfold and lie nearer to ours, so these figures may overstate our errors up to twofold.", "doubts": ["Some of these results are doubtful; see the notes after them."], "with_the_phonons'_scattering": "Its phonons weren't calculated, so its stability is unchecked too.", "Hall_coefficient_at_295_K_for_assumed_scattering_1e-10_m3_C": {"r²SCAN": {"equal_mean_free_paths": {"xx": -26.3, "xz": 75.0, "yy": 37.2, "zx": 115.0, "zz": -24.2, "mean": -4.44}, "equal_relaxation_times": {"xx": -37.3, "xz": 88.9, "yy": -0.486, "zx": 176.0, "zz": 19.2, "mean": -6.19}}, "PBEsol": {"equal_mean_free_paths": {"xx": -9.04, "xz": 26.8, "yy": 20.3, "zx": 39.5, "zz": -18.0, "mean": -2.25}, "equal_relaxation_times": {"xx": -15.9, "xz": 31.5, "yy": 7.08, "zx": 62.9, "zz": 1.4, "mean": -2.46}}, "LAK": {"equal_mean_free_paths": {"xx": -33.3, "xz": 227.0, "yy": 53.3, "zx": 296.0, "zz": -111.0, "mean": -30.3}, "equal_relaxation_times": {"xx": -79.8, "xz": 249.0, "yy": -47.2, "zx": 401.0, "zz": -73.7, "mean": -66.9}}, "r²SCAN with spin–orbit coupling": {"equal_mean_free_paths": {"xx": -66.0, "xz": 87.5, "yy": 70.4, "zx": 173.0, "zz": 29.4, "mean": 11.3}, "equal_relaxation_times": {"xx": -32.7, "xz": 117.0, "yy": 55.7, "zx": 256.0, "zz": 119.0, "mean": 47.2}}}, "no_result": {"HSE06": "It has a gap, or at least no Fermi surface that could be resolved at 0 K."}, "its_mean_for_equal_paths": {"sign": "The methods disagree on its sign.", "range_across_methods_1e-10_m3_C": 41.6, "as_percent_of_their_mean_size": 340.0}, "from_that_mean": {"LAK": {"sign": "as of electrons", "Hall_density_1e22_per_cm3": 0.206, "Hall_density_per_atom": 0.0323, "Hall_mobility_for_each_nm_of_path_cm2_V_s": 0.759}}, "by_band_in_r²SCAN_for_equal_paths": {"about": "The bands near the Fermi level, upwards in energy, but for those with next to no part. Two that a screw axis sticks together on a face of the zone count as one.", "bands": [{"percent_of_the_conductivity": 57.2, "part_of_the_mean_Hall_coefficient_1e-10_m3_C": 119.0}, {"percent_of_the_conductivity": 42.8, "part_of_the_mean_Hall_coefficient_1e-10_m3_C": -123.0}]}, "magnetoresistance": {"about": "The rise of the resistivity in a field, in % and to no finer than 0.001, for equal paths. It depends only on the field times the path. A mean is over fields and currents along x, y and z. These values have no lab check.", "transverse_mean": {"r²SCAN": {"100 T nm": 2.8, "1000 T nm": 120.0}, "PBEsol": {"100 T nm": 1.9, "1000 T nm": 82.0}, "LAK": {"100 T nm": 3.4, "1000 T nm": 150.0}, "r²SCAN with spin–orbit coupling": {"100 T nm": 3.0, "1000 T nm": 140.0}}, "longitudinal_mean": {"r²SCAN": {"100 T nm": 0.83, "1000 T nm": 18.0}, "PBEsol": {"100 T nm": 0.74, "1000 T nm": 19.0}, "LAK": {"100 T nm": 0.89, "1000 T nm": 15.0}, "r²SCAN with spin–orbit coupling": {"100 T nm": 0.68, "1000 T nm": 13.0}}, "in_r²SCAN_at_100_T_nm": {"field along x": {"current along x": 1.4, "current along y": 2.8, "current along z": 2.6}, "field along y": {"current along x": 3.2, "current along y": 0.45, "current along z": 3.7}, "field along z": {"current along x": 2.1, "current along y": 2.2, "current along z": 0.64}}}, "Fermi_surface": {"r²SCAN": {"rho_lambda_1e-16_ohm_m2": {"xx": 310.0, "xz": 145.0, "yy": 220.0, "zx": 145.0, "zz": 204.0, "mean": 179.0}, "mean_speed_1e5_m_s": 2.25, "ballistic_conductance_1e15_S_m2": {"(001)": 0.0515, "(100)": 0.0259, "(010)": 0.0359, "(110)": 0.0348, "(101)": 0.0343, "(011)": 0.0393, "(111)": 0.0361}}, "PBEsol": {"rho_lambda_1e-16_ohm_m2": {"xx": 135.0, "xz": 53.2, "yy": 113.0, "zx": 53.2, "zz": 79.3, "mean": 83.2}, "mean_speed_1e5_m_s": 2.65, "ballistic_conductance_1e15_S_m2": {"(001)": 0.116, "(100)": 0.0592, "(010)": 0.0727, "(110)": 0.0711, "(101)": 0.0808, "(011)": 0.0827, "(111)": 0.0778}}, "LAK": {"rho_lambda_1e-16_ohm_m2": {"xx": 757.0, "xz": 368.0, "yy": 462.0, "zx": 368.0, "zz": 485.0, "mean": 399.0}, "mean_speed_1e5_m_s": 1.95, "ballistic_conductance_1e15_S_m2": {"(001)": 0.0229, "(100)": 0.0109, "(010)": 0.0168, "(110)": 0.0161, "(101)": 0.0152, "(011)": 0.0181, "(111)": 0.0165}}, "r²SCAN with spin–orbit coupling": {"rho_lambda_1e-16_ohm_m2": {"xx": 409.0, "xz": 216.0, "yy": 309.0, "zx": 216.0, "zz": 326.0, "mean": 256.0}, "mean_speed_1e5_m_s": 2.25, "ballistic_conductance_1e15_S_m2": {"(001)": 0.0345, "(100)": 0.0189, "(010)": 0.0254, "(110)": 0.0248, "(101)": 0.0222, "(011)": 0.0272, "(111)": 0.0245}}}, "at_0_K": {"Hall_coefficient_1e-10_m3_C": {"r²SCAN": {"equal_mean_free_paths": {"xx": -64.4, "xz": 103.0, "yy": 41.1, "zx": 157.0, "zz": -22.2, "mean": -15.1}, "equal_relaxation_times": {"xx": -33.3, "xz": 142.0, "yy": 30.4, "zx": 274.0, "zz": 100.0, "mean": 32.5}}, "PBEsol": {"equal_mean_free_paths": {"xx": 1.75, "xz": 29.1, "yy": 36.1, "zx": 37.8, "zz": -15.0, "mean": 7.62}, "equal_relaxation_times": {"xx": -20.8, "xz": 36.7, "yy": 3.68, "zx": 78.8, "zz": 8.88, "mean": -2.76}}, "LAK": {"equal_mean_free_paths": {"xx": -977.0, "xz": 1290.0, "yy": 283.0, "zx": 2070.0, "zz": -180.0, "mean": -291.0}, "equal_relaxation_times": {"xx": 241.0, "xz": 1630.0, "yy": 1070.0, "zx": 2770.0, "zz": 1390.0, "mean": 902.0}}, "HSE06": "It has a gap, or at least no Fermi surface that could be resolved at 0 K.", "r²SCAN with spin–orbit coupling": {"equal_mean_free_paths": {"xx": -228.0, "xz": 94.7, "yy": 71.7, "zx": 267.0, "zz": 26.2, "mean": -43.3}, "equal_relaxation_times": {"xx": 28.6, "xz": 155.0, "yy": 255.0, "zx": 387.0, "zz": 347.0, "mean": 210.0}}}, "largest_change_of_a_component_with_finer_meshes_and_sheets_in_r²SCAN": {"equal_mean_free_paths": {"1e-10_m3_C": 0.97, "percent_of_the_largest_component": 0.6}, "equal_relaxation_times": {"1e-10_m3_C": 0.69, "percent_of_the_largest_component": 0.3}}}, "copper_calculated_likewise": {"Hall_coefficient_at_295_K_1e-10_m3_C": {"with_the_phonons'_scattering": {"r²SCAN": -0.399, "PBEsol": -0.389, "RPBE": -0.477}, "equal_mean_free_paths": {"r²SCAN": -0.357, "PBEsol": -0.358, "LAK": -0.35, "HSE06": -0.375}, "equal_relaxation_times": {"r²SCAN": -0.452, "PBEsol": -0.453, "LAK": -0.444, "HSE06": -0.472}}, "transverse_magnetoresistance_at_100_T_nm_percent": {"r²SCAN": 0.027, "PBEsol": 0.027, "LAK": 0.027, "HSE06": 0.028}}, "structure_in_r²SCAN": {"conventional_cell": {"lengths_A": [8.9937, 3.1136, 7.7089], "angles_deg": [90.0, 119.18, 90.0]}, "primitive_vectors_A": [[4.4969, -1.5568, 0.0], [4.4969, 1.5568, 0.0], [-3.7581, 0.0, 6.7308]], "fractional_sites": [["Os", 0.1545, 0.1545, 0.2011], ["Os", 0.8455, 0.8455, 0.7989], ["Ge", 0.1441, 0.1441, 0.5323], ["Ge", 0.8559, 0.8559, 0.4677], ["Ge", 0.3987, 0.3987, 0.1084], ["Ge", 0.6013, 0.6013, 0.8916]]}, "notes_on_the_results": {"doubts": ["In r²SCAN, LAK and r²SCAN with spin–orbit coupling its Fermi surface is small, so a slight shift of its bands or slight doping could change these values greatly.", "It has a gap, or nearly one, in HSE06, so it may be no metal. A hybrid's coarse mesh can open a false gap.", "For a field along at least one axis, the Hall coefficient's sign depends on the scattering.", "In r²SCAN its bands' parts of the mean Hall coefficient for equal paths nearly cancel, so unequal scattering could change even its sign.", "In r²SCAN its ρλ differs 4-fold between directions, so a polycrystal's Hall coefficient can lie far from this mean."]}, "run_times": ["r²SCAN relaxation of the crystal, with a search for lower electronic states, in our DFT code (6 atoms): 268 s on 32 vCPUs (AMD EPYC).", "r²SCAN Fermi sheets at 295 K, with their orbits in a magnetic field, in our DFT code (6 atoms): 63 s on 16 vCPUs (Intel Xeon).", "r²SCAN Fermi sheets at 0 K, with their orbits in a magnetic field, in our DFT code, 2 runs (6 atoms): 30 to 83 s each on 16 vCPUs (AMD EPYC).", "PBEsol Fermi sheets at 295 K, with their orbits in a magnetic field, in our DFT code (6 atoms): 37 s on 16 vCPUs (AMD EPYC).", "PBEsol Fermi sheets at 0 K, with their orbits in a magnetic field, in our DFT code (6 atoms): 22 s on 16 vCPUs (AMD EPYC).", "LAK Fermi sheets at 295 K, with their orbits in a magnetic field, in our DFT code (6 atoms): 52 s on 16 vCPUs (AMD EPYC).", "LAK Fermi sheets at 0 K, with their orbits in a magnetic field, in our DFT code (6 atoms): 52 s on 16 vCPUs (Intel Xeon).", "HSE06 Fermi sheets at 295 K, with their orbits in a magnetic field, in our DFT code (6 atoms): 80 s on 16 vCPUs (AMD EPYC).", "HSE06 Fermi sheets at 0 K, with their orbits in a magnetic field, in our DFT code (6 atoms): 60 s on 16 vCPUs (AMD EPYC).", "r²SCAN with spin–orbit coupling Fermi sheets at 295 K, with their orbits in a magnetic field, in our DFT code (6 atoms): 130 s on 16 vCPUs (AMD EPYC).", "r²SCAN with spin–orbit coupling Fermi sheets at 0 K, with their orbits in a magnetic field, in our DFT code (6 atoms): 88 s on 16 vCPUs (AMD EPYC).", "r²SCAN Fermi sheets at 295 K, for the sum over their triangles, in our DFT code (6 atoms): 110 s on 16 vCPUs (AMD EPYC).", "PBEsol Fermi sheets at 295 K, for the sum over their triangles, in our DFT code (6 atoms): 71 s on 16 vCPUs (AMD EPYC).", "LAK Fermi sheets at 295 K, for the sum over their triangles, in our DFT code (6 atoms): 197 s on 16 vCPUs (Intel Xeon).", "r²SCAN with spin–orbit coupling Fermi sheets at 295 K, for the sum over their triangles, in our DFT code (6 atoms): 398 s on 16 vCPUs (AMD EPYC)."]}